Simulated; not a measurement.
{"material": "amorphous Sc₀.₈Y₀.₂O₁.₅ on monolayer MoS₂", "family": "amorphous insulators on monolayer channels", "design": {"channel": "MoS2", "host": "Sc", "guest": "Y", "share": 0.2, "nitrogen": 0}, "what": "one periodic stack of amorphous Sc₀.₈Y₀.₂O₁.₅ and monolayer MoS₂, with two interfaces", "formula": "Mo12Sc37Y9H8O73S24", "method": "A stack is periodic, with one perfect trigonal prismatic sheet of 12 formula units between the two faces of a film of the insulator. The film was melted and quenched alone by the learned potential PET-MAD, with every mass set to 25 u, and four hydrogens on each face, which extra anions balance (two H₂O in an oxide). Restraints kept it within 21 Å, the anions apart, and each hydrogen on an anion near its face. That potential, with D3's dispersion, laid the sheet on the film and set the stack's height. Then r²SCAN+rVV10 relaxed its atoms for up to about eight steps at Γ, and r²SCAN at one other k-point lined up the sheet and the film's middle by the potentials at their atoms. The insulator's edges are medians over 5 cells of the glass alone, which PET-MAD quenched and r²SCAN relaxed. They are from PBE0 with 1/ε∞ of exact exchange, in one snapshot of PET-MAD's zero-point and 300 K vibrations. The sheet is cut from the 2H crystal, as r²SCAN+rVV10 relaxes that. Its edges are the free sheet's in HSE06, each moved as spin–orbit coupling moves r²SCAN's. The code is our DFT code, but for the crystal, the spin–orbit shifts and the glass's ε∞, which are VASP's. VASP is version 6.6.1, in our patched build r9 for the channel, and our patched build r10 for the permittivity. Stacks and cells of the glass are tested by their structures, with limits of our own, and those that fail are left out of the means. A stack fails if its film flew apart in the melt, if its film is polarised, if it holds a molecule of N₂, or if it partly crystallised. A cell of the glass fails for either of the last two reasons, and also counts as partly crystallised if neighbouring cations' bond-order vectors q₆ overlap by over 0.5 on average. One with a bond between two anions is also run in r²SCAN on 2×2×2 k-points, and fails unless it has a gap of at least 0.5 eV there. Any that fail several tests are counted under only one. The method's own check against measurements was made without these tests. A film counts as polarised if its ions' formal charges, such as −2 for O, add up to a dipole of over 15 e Å, or if its potential varies by over 1 eV with depth. That potential is r²SCAN's at the atoms, less the bulk glass's, averaged over each of six layers 3 Å deep, and without the part that the two surfaces share in the median of this design's films. PET-MAD gives forces in two ways, as the gradient of its energy and by a quicker direct prediction, which needn't agree with it. The glass alone was quenched with the gradient. The stacks, and the glasses in the method's own check against measurements, were quenched with the direct forces.", "check_against_measurements": {"summary": "This method failed its check, against 20 barriers for holes by photoemission on MoS₂ and WS₂ of one or more layers. A change of insulator was 1.31 eV off (root mean square), where 0.5 was allowed and predicting no change gives 1.28. The values were 1.0 eV off, and the worst, one each of TiO₂ and ZnO, 2.5 eV. Three changes of channel on silica were 0.95 eV off, against 0.57. Six conduction edges by internal photoemission were from 0.4 eV too low to 1.4 eV too high. These figures are from before hydrogen was tethered to the anions in the melt. The channel's gap, which the barrier for electrons subtracts, is unchecked, as are the density, the permittivity and the bonds.", "properties": {}}, "caveats": ["A stack has a gap if r²SCAN gives it over 0.3 eV at its one k-point. The others are averaged in, and the mean is unsound if they are the majority.", "By our own rule, a cell is partly crystallised if its cations' strongest Bragg peak is over half a perfect crystal's. Glassy ones have 0.15 to 0.4 of it, and some lie between.", "The hybrid's gaps of these glasses can miss those of real films by about 2 eV either way. Silica's is 9.9 eV against a measured 8.9 (Afanas'ev and Stesmans, 2000).", "The quick quench leaves defects in some films, such as molecules of water, or silicon with under four anions."], "caution": "Some of these results are doubtful; see the notes after them.", "this_stack": {"electron_barrier_ev": 3.437, "hole_barrier_ev": 0.375, "r2scan_gap_at_one_k_point_ev": 1.524}, "mean_of_all_stacks": {"electron_barrier_ev": 3.258, "hole_barrier_ev": 0.554, "percent_with_a_gap": 100.0}, "stacks_in_the_mean": "14 of 16", "partly_crystallised": false, "strongest_bragg_peak_of_the_cations": 0.303, "closest_pair_across_without_hydrogen": {"atoms": "S–O", "angstrom": 2.93}, "hydrogens_on_no_anion": 0, "oxygens_with_two_or_more_hydrogens": 0, "quench_ps": 13.8, "structure_from_learned_potential": {"lattice_angstrom": [[11.0, 0.0, 0.0], [-5.5, 9.526, 0.0], [0.0, 0.0, 22.838]], "sites_fractional": [["Mo", 0.1267, 0.664, 0.0666], ["S", 0.7926, 0.3307, 0.9963], ["S", 0.7885, 0.3285, 0.1328], ["Mo", 0.291, 0.9955, 0.065], ["S", 0.9615, 0.6639, 0.999], ["S", 0.9559, 0.6623, 0.1332], ["Mo", 0.1215, 0.1616, 0.0654], ["S", 0.7915, 0.8307, 0.998], ["S", 0.7898, 0.8298, 0.1342], ["Mo", 0.2908, 0.4983, 0.0654], ["S", 0.9567, 0.1626, 0.997], ["S", 0.9566, 0.1625, 0.1339], ["Mo", 0.4575, 0.8295, 0.0651], ["S", 0.1243, 0.4977, 0.9978], ["S", 0.1231, 0.4949, 0.1344], ["Mo", 0.4566, 0.3289, 0.0636], ["S", 0.1227, 0.9955, 0.9987], ["S", 0.1254, 0.9972, 0.1338], ["Mo", 0.6238, 0.6634, 0.0654], ["S", 0.287, 0.3296, 0.9975], ["S", 0.2898, 0.3299, 0.1305], ["Mo", 0.7913, 0.9965, 0.0654], ["S", 0.4575, 0.6628, 0.9971], ["S", 0.4581, 0.6636, 0.1335], ["Mo", 0.624, 0.1624, 0.0636], ["S", 0.2908, 0.829, 0.9972], ["S", 0.2931, 0.8319, 0.134], ["Mo", 0.7906, 0.4953, 0.0649], ["S", 0.4555, 0.1612, 0.9951], ["S", 0.458, 0.1637, 0.1318], ["Mo", 0.957, 0.83, 0.0662], ["S", 0.6257, 0.4977, 0.997], ["S", 0.6221, 0.4946, 0.1327], ["Mo", 0.9571, 0.3289, 0.0655], ["S", 0.6249, 0.9948, 0.9965], ["S", 0.6251, 0.9974, 0.1323], ["Sc", 0.1453, 0.7031, 0.6521], ["Sc", 0.4618, 0.8094, 0.3066], ["Sc", 0.5329, 0.4482, 0.3008], ["O", 0.9525, 0.8561, 0.4755], ["O", 0.3662, 0.31, 0.2533], ["O", 0.3854, 0.3488, 0.3716], ["O", 0.9114, 0.2803, 0.7865], ["O", 0.4052, 0.0075, 0.795], ["O", 0.3618, 0.4421, 0.6299], ["Sc", 0.0493, 0.5047, 0.79], ["O", 0.4446, 0.5721, 0.7387], ["O", 0.8831, 0.5417, 0.811], ["O", 0.9731, 0.5106, 0.7047], ["O", 0.144, 0.7043, 0.8394], ["O", 0.6825, 0.8992, 0.2869], ["Sc", 0.4274, 0.0735, 0.3336], ["Sc", 0.7395, 0.1032, 0.3013], ["O", 0.4781, 0.4052, 0.4836], ["O", 0.1278, 0.3567, 0.6954], ["O", 0.8219, 0.3829, 0.5858], ["O", 0.5917, 0.2976, 0.3265], ["O", 0.538, 0.2149, 0.7076], ["O", 0.695, 0.6511, 0.5537], ["O", 0.7265, 0.5816, 0.2719], ["O", 0.4212, 0.7255, 0.8499], ["Sc", 0.9547, 0.3636, 0.647], ["Sc", 0.0843, 0.4581, 0.2704], ["Sc", 0.6795, 0.4914, 0.8394], ["O", 0.7082, 0.8003, 0.4083], ["O", 0.9248, 0.6907, 0.6487], ["O", 0.9911, 0.3508, 0.4789], ["O", 0.6576, 0.5514, 0.385], ["O", 0.1859, 0.4276, 0.8177], ["Sc", 0.7202, 0.7467, 0.3161], ["Sc", 0.2246, 0.217, 0.3213], ["O", 0.2937, 0.1741, 0.6553], ["Y", 0.4675, 0.3844, 0.6987], ["O", 0.4367, 0.7519, 0.3929], ["Sc", 0.8552, 0.5941, 0.7283], ["Y", 0.2758, 0.219, 0.4621], ["Sc", 0.8457, 0.4044, 0.4909], ["Sc", 0.5858, 0.345, 0.4159], ["O", 0.9236, 0.8324, 0.3491], ["Sc", 0.107, 0.796, 0.4955], ["Sc", 0.4968, 0.4996, 0.5604], ["O", 0.6445, 0.2599, 0.4882], ["Y", 0.4734, 0.5774, 0.4146], ["O", 0.1456, 0.9741, 0.864], ["O", 0.579, 0.032, 0.3584], ["Y", 0.675, 0.1675, 0.7696], ["O", 0.0655, 0.7351, 0.4047], ["O", 0.8642, 0.3104, 0.2708], ["Sc", 0.919, 0.9699, 0.4118], ["Y", 0.8291, 0.8714, 0.5601], ["O", 0.6713, 0.9599, 0.749], ["O", 0.1146, 0.3105, 0.3036], ["O", 0.3217, 0.2236, 0.775], ["O", 0.1987, 0.6742, 0.4843], ["O", 0.2247, 0.6527, 0.7378], ["Sc", 0.1467, 0.224, 0.6331], ["Sc", 0.4751, 0.8231, 0.5707], ["Sc", 0.9722, 0.194, 0.5254], ["O", 0.8514, 0.1189, 0.3758], ["O", 0.4248, 0.6289, 0.5291], ["Sc", 0.9978, 0.7581, 0.8425], ["O", 0.9023, 0.607, 0.5082], ["Sc", 0.321, 0.7967, 0.7985], ["O", 0.1031, 0.1591, 0.4032], ["Sc", 0.2391, 0.004, 0.5981], ["O", 0.2252, 0.0366, 0.312], ["Sc", 0.8509, 0.671, 0.4259], ["O", 0.612, 0.6464, 0.8394], ["O", 0.9148, 0.7864, 0.7667], ["Y", 0.6693, 0.7545, 0.7553], ["O", 0.2946, 0.6238, 0.2647], ["Sc", 0.3354, 0.0779, 0.725], ["O", 0.2383, 0.4758, 0.4284], ["O", 0.8244, 0.6702, 0.8936], ["Y", 0.8213, 0.4613, 0.314], ["O", 0.8098, 0.4545, 0.4109], ["O", 0.2489, 0.0261, 0.5091], ["Y", 0.3865, 0.1647, 0.8549], ["Sc", 0.2188, 0.6638, 0.3981], ["O", 0.1782, 0.277, 0.538], ["Sc", 0.8015, 0.5622, 0.5874], ["O", 0.1848, 0.8983, 0.6892], ["Y", 0.637, 0.9487, 0.4294], ["O", 0.417, 0.1397, 0.4185], ["O", 0.5067, 0.6192, 0.3136], ["O", 0.784, 0.8344, 0.6699], ["O", 0.7559, 0.1991, 0.6771], ["Sc", 0.0679, 0.2471, 0.77], ["Sc", 0.9875, 0.9008, 0.6869], ["Sc", 0.4612, 0.0832, 0.4994], ["O", 0.6034, 0.4167, 0.6187], ["O", 0.9981, 0.0826, 0.7127], ["Sc", 0.3958, 0.529, 0.8258], ["O", 0.457, 0.0753, 0.5899], ["O", 0.5129, 0.0173, 0.2583], ["O", 0.8379, 0.0175, 0.4887], ["O", 0.4905, 0.9259, 0.4961], ["Sc", 0.2987, 0.5591, 0.676], ["O", 0.0438, 0.9966, 0.6033], ["O", 0.6711, 0.9291, 0.5955], ["O", 0.4376, 0.3877, 0.8762], ["O", 0.6109, 0.2818, 0.8386], ["Sc", 0.2089, 0.5151, 0.5171], ["Sc", 0.0441, 0.317, 0.388], ["Sc", 0.1072, 0.8287, 0.3255], ["O", 0.6591, 0.5171, 0.7501], ["O", 0.0541, 0.4942, 0.3521], ["O", 0.3571, 0.7492, 0.6406], ["Sc", 0.7825, 0.0241, 0.6708], ["O", 0.0237, 0.645, 0.268], ["O", 0.9425, 0.183, 0.6096], ["O", 0.1295, 0.515, 0.6038], ["Sc", 0.6236, 0.2375, 0.6258], ["O", 0.1602, 0.8024, 0.5785], ["O", 0.2946, 0.8398, 0.3358], ["H", 0.3446, 0.2955, 0.2122], ["H", 0.352, 0.5792, 0.2687], ["H", 0.4887, 0.0213, 0.2182], ["H", 0.9933, 0.6619, 0.2308], ["H", 0.4515, 0.4176, 0.9166], ["H", 0.5119, 0.7716, 0.8687], ["H", 0.7589, 0.7054, 0.8894], ["H", 0.1047, 0.9979, 0.8964]]}, "structure_after_r2scan": {"lattice_angstrom": [[11.0, 0.0, 0.0], [-5.5, 9.526, 0.0], [0.0, 0.0, 22.838]], "sites_fractional": [["Mo", 0.0638, 0.5836, 0.0701], ["S", 0.731, 0.2493, 0.0008], ["S", 0.7281, 0.2473, 0.1382], ["Mo", 0.2285, 0.9152, 0.0686], ["S", 0.8973, 0.582, 0.0019], ["S", 0.8954, 0.5812, 0.1383], ["Mo", 0.0613, 0.0816, 0.0691], ["S", 0.7293, 0.7499, 0.0021], ["S", 0.7287, 0.7493, 0.1388], ["Mo", 0.2299, 0.4158, 0.0691], ["S", 0.895, 0.0827, 0.0012], ["S", 0.8959, 0.0822, 0.1386], ["Mo", 0.3957, 0.7488, 0.069], ["S", 0.0623, 0.4162, 0.0016], ["S", 0.0643, 0.4168, 0.1385], ["Mo", 0.3955, 0.25, 0.0684], ["S", 0.0594, 0.913, 0.0014], ["S", 0.0627, 0.9155, 0.138], ["Mo", 0.5633, 0.5833, 0.0697], ["S", 0.2272, 0.2482, 0.0003], ["S", 0.2275, 0.2477, 0.1366], ["Mo", 0.7291, 0.9158, 0.0699], ["S", 0.3964, 0.5824, 0.0007], ["S", 0.3966, 0.5825, 0.1377], ["Mo", 0.5631, 0.0827, 0.0686], ["S", 0.2288, 0.7485, 0.0005], ["S", 0.2311, 0.7515, 0.1379], ["Mo", 0.7306, 0.4148, 0.0697], ["S", 0.3959, 0.0833, 0.9997], ["S", 0.3947, 0.0832, 0.1362], ["Mo", 0.8947, 0.7478, 0.0702], ["S", 0.566, 0.4177, 0.0016], ["S", 0.5634, 0.4156, 0.1373], ["Mo", 0.8957, 0.249, 0.0702], ["S", 0.5631, 0.9154, 0.0006], ["S", 0.5617, 0.9147, 0.1374], ["Sc", 0.1663, 0.7275, 0.6503], ["Sc", 0.4786, 0.8293, 0.3055], ["Sc", 0.5471, 0.4693, 0.2981], ["O", 0.9703, 0.8786, 0.4738], ["O", 0.3777, 0.3319, 0.2482], ["O", 0.4015, 0.372, 0.3694], ["O", 0.9281, 0.3071, 0.7836], ["O", 0.4229, 0.0343, 0.7936], ["O", 0.3794, 0.4649, 0.6283], ["Sc", 0.072, 0.5328, 0.7879], ["O", 0.4641, 0.5939, 0.738], ["O", 0.9067, 0.5712, 0.8095], ["O", 0.9959, 0.5397, 0.7029], ["O", 0.1684, 0.7343, 0.837], ["O", 0.6996, 0.9208, 0.2858], ["Sc", 0.4454, 0.0947, 0.3337], ["Sc", 0.7562, 0.1246, 0.3012], ["O", 0.4969, 0.4302, 0.4807], ["O", 0.1465, 0.3824, 0.694], ["O", 0.8409, 0.4073, 0.5849], ["O", 0.606, 0.3186, 0.3244], ["O", 0.5574, 0.2409, 0.7061], ["O", 0.7131, 0.6745, 0.5512], ["O", 0.7409, 0.6013, 0.2679], ["O", 0.443, 0.7476, 0.8477], ["Sc", 0.9728, 0.3879, 0.6461], ["Sc", 0.0962, 0.4761, 0.2701], ["Sc", 0.7087, 0.5195, 0.8363], ["O", 0.7253, 0.8186, 0.4068], ["O", 0.942, 0.7183, 0.6463], ["O", 0.0055, 0.3701, 0.4776], ["O", 0.6758, 0.5734, 0.38], ["O", 0.2016, 0.4527, 0.8154], ["Sc", 0.7373, 0.7668, 0.3147], ["Sc", 0.239, 0.2381, 0.3203], ["O", 0.3126, 0.1987, 0.6538], ["Y", 0.4884, 0.4095, 0.697], ["O", 0.4522, 0.7719, 0.3911], ["Sc", 0.8788, 0.624, 0.726], ["Y", 0.2928, 0.2429, 0.4609], ["Sc", 0.8625, 0.427, 0.4904], ["Sc", 0.6023, 0.368, 0.4147], ["O", 0.9417, 0.8569, 0.3465], ["Sc", 0.124, 0.8183, 0.4938], ["Sc", 0.5148, 0.5235, 0.5584], ["O", 0.6599, 0.2841, 0.4884], ["Y", 0.4891, 0.598, 0.4123], ["O", 0.1652, 0.0011, 0.8683], ["O", 0.5953, 0.0515, 0.358], ["Y", 0.6926, 0.1917, 0.768], ["O", 0.0813, 0.7572, 0.4025], ["O", 0.8779, 0.333, 0.2691], ["Sc", 0.9363, 0.992, 0.4101], ["Y", 0.848, 0.8938, 0.5597], ["O", 0.6867, 0.9824, 0.749], ["O", 0.1292, 0.3317, 0.3024], ["O", 0.3386, 0.2494, 0.7725], ["O", 0.2143, 0.695, 0.4823], ["O", 0.2476, 0.678, 0.7365], ["Sc", 0.1678, 0.2519, 0.631], ["Sc", 0.4932, 0.8474, 0.569], ["Sc", 0.9882, 0.2149, 0.5251], ["O", 0.8681, 0.1397, 0.3752], ["O", 0.4419, 0.6524, 0.5277], ["Sc", 0.0216, 0.7868, 0.8411], ["O", 0.9207, 0.6309, 0.5067], ["Sc", 0.3457, 0.8241, 0.7961], ["O", 0.1211, 0.1804, 0.4011], ["Sc", 0.2566, 0.0275, 0.5963], ["O", 0.2468, 0.0619, 0.3077], ["Sc", 0.8674, 0.6939, 0.4253], ["O", 0.6268, 0.6565, 0.8397], ["O", 0.9371, 0.8147, 0.7666], ["Y", 0.6862, 0.7759, 0.7553], ["O", 0.3065, 0.6447, 0.2624], ["Sc", 0.3547, 0.1029, 0.7224], ["O", 0.2536, 0.4946, 0.4274], ["O", 0.8504, 0.6983, 0.8945], ["Y", 0.8356, 0.4838, 0.3142], ["O", 0.8249, 0.4761, 0.4105], ["O", 0.2662, 0.0504, 0.5076], ["Y", 0.3991, 0.1906, 0.852], ["Sc", 0.2337, 0.6852, 0.3963], ["O", 0.1956, 0.302, 0.5366], ["Sc", 0.8191, 0.5856, 0.5858], ["O", 0.2036, 0.9224, 0.6874], ["Y", 0.6545, 0.9675, 0.4286], ["O", 0.4333, 0.1631, 0.4171], ["O", 0.5218, 0.6411, 0.3105], ["O", 0.8009, 0.8577, 0.6708], ["O", 0.7732, 0.2223, 0.6762], ["Sc", 0.0839, 0.2717, 0.768], ["Sc", 0.0065, 0.9275, 0.686], ["Sc", 0.4782, 0.1059, 0.4983], ["O", 0.6203, 0.4399, 0.6162], ["O", 0.0136, 0.107, 0.7118], ["Sc", 0.4091, 0.5471, 0.825], ["O", 0.4743, 0.0973, 0.5887], ["O", 0.5364, 0.0438, 0.2574], ["O", 0.855, 0.0381, 0.4875], ["O", 0.5089, 0.9494, 0.4943], ["Sc", 0.3188, 0.583, 0.6751], ["O", 0.0622, 0.0226, 0.6024], ["O", 0.6901, 0.9517, 0.5942], ["O", 0.4171, 0.3956, 0.8805], ["O", 0.6257, 0.3104, 0.8393], ["Sc", 0.2261, 0.5373, 0.5164], ["Sc", 0.0606, 0.339, 0.3883], ["Sc", 0.1248, 0.8534, 0.3233], ["O", 0.683, 0.5442, 0.7476], ["O", 0.0675, 0.514, 0.3514], ["O", 0.3758, 0.772, 0.6389], ["Sc", 0.7997, 0.0476, 0.6699], ["O", 0.0358, 0.669, 0.267], ["O", 0.961, 0.2074, 0.6092], ["O", 0.1477, 0.5384, 0.6026], ["Sc", 0.6419, 0.2613, 0.6238], ["O", 0.1806, 0.8264, 0.5766], ["O", 0.3117, 0.8621, 0.3339], ["H", 0.3831, 0.2612, 0.2254], ["H", 0.364, 0.6001, 0.2667], ["H", 0.5133, 0.0514, 0.2175], ["H", 0.9866, 0.6797, 0.2341], ["H", 0.4627, 0.4385, 0.917], ["H", 0.5333, 0.7923, 0.8666], ["H", 0.7827, 0.7306, 0.891], ["H", 0.1177, 0.0284, 0.8963]]}, "definitions": "The barrier for holes is the channel's valence edge less the insulator's, and that for electrons is the insulator's conduction edge less the channel's. By our own rule, the glass's valence edge passes over one filled level for every 20 anions, which in oxides usually puts it 0.2 to 0.7 eV under the highest, and with nitrogen can put it further. Its conduction edge passes over up to as many empty levels that are spread over fewer than ten atoms.", "notes_on_the_results": {"caveats": ["The barriers rest on the dipoles of the film's faces, which the potential and the assumed amount of hydrogen set, and the standard errors leave that out. The potential feels no long-range field, and nothing keeps a film unpolarised. So a stack's barriers are for the film's middle, between faces whose own can differ by up to 1 eV in the stacks that count. An insulator that is grown on a sheet may meet it quite differently, and its screening of the sheet's gap isn't included."]}, "run_times": ["r²SCAN and HSE06 on the channel in our DFT code, 2 runs (3 to 12 atoms): 8 to 30 s each on 16 vCPUs (AMD EPYC, Intel Xeon).", "melt and quench of the film with PET-MAD, 16 runs (127 atoms): 1,062 to 2,477 s each on 4 vCPUs (AMD EPYC, Intel Xeon).", "relaxation of the sheet on the film with PET-MAD and D3, 16 runs (163 atoms): 277 to 875 s each on 4 vCPUs (AMD EPYC, Intel Xeon).", "r²SCAN+rVV10 relaxation of the stack in our DFT code, 16 runs (163 atoms): 62 to 233 s each on 16 vCPUs (AMD EPYC, Intel Xeon).", "melt, quench and vibrations of the glass with PET-MAD, on its energy's gradient, 6 runs (100 atoms): 3,482 to 4,461 s each on 4 vCPUs (AMD EPYC).", "r²SCAN relaxation of the glass in our DFT code, 6 runs (100 atoms): 92 to 617 s each on 16 vCPUs (AMD EPYC, Intel Xeon).", "levels of the glass in our DFT code, once with HSE06 and twice with dielectric-dependent PBE0, 6 runs (100 atoms): 216 to 330 s each on 16 vCPUs (AMD EPYC, Intel Xeon)."]}